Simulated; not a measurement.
{"formula": "Cs2NaAlCl6", "space_group": "Fm-3m", "property": "spin–orbit splittings at the band edges", "method": {"name": "r²SCAN with spin–orbit coupling", "program": "dft", "known_error": "In our tests on 11 semiconductors with no atom heavier than tellurium, r²SCAN's split-off energies were typically 5% under the measured ones (in Carrier and Wei, arXiv:cond-mat/0403409), while its gaps are usually too narrow, and its spin splittings have had only one test against measurement (Sakano et al., arXiv:1205.3005)."}, "notes": ["The bands, and so the gap, were made self-consistent with spin–orbit coupling, with no atom moved.", "The crystal has an inversion, which with time reversal keeps every level twofold, so no band's spins are split.", "The remaining notes are on the crystal's structure and ground state.", "The gap of a halide in r²SCAN+rVV10 is typically 25 to 35% too narrow, by our tests."], "structure": {"cell": {"a": 10.187}, "sites": [["Cs", "8c", 0.25, 0.25, 0.25], ["Na", "4a", 0, 0, 0], ["Al", "4b", 0.5, 0.5, 0.5], ["Cl", "24e", 0.2704, 0, 0]], "relaxed_in": "r²SCAN+rVV10", "starting_structure": "a calculated one from the Open Quantum Materials Database"}, "values": {"r²SCAN_gap_without_the_coupling_eV": 4.92, "r²SCAN_gap_with_the_coupling_eV": 4.9, "valence_top_at": "Γ", "conduction_bottom_at": "Γ", "valence_split_off_energy_eV": 0.067, "valence_spin_splitting_meV": 0, "valence_spin_splitting_coefficient_α_eV_Å": 0, "conduction_spin_splitting_meV": 0, "conduction_spin_splitting_coefficient_α_eV_Å": 0}, "ground_state": {"method": "r²SCAN+rVV10", "program": "dft", "energy_above_hull_meV_per_atom": 0, "magnetic_order": "none"}, "notes_on_the_results": {"notes": ["Without the coupling, the valence edge at Γ is a threefold level. With it, the edge there is fourfold, counting spins, and a twofold level lies 67 meV lower, which is the split-off energy.", "Without the coupling, the conduction edge isn't a threefold level that lies clear of the other bands, so it gets no split-off energy."]}, "run_times": {"this_property": ["r²SCAN single point, 2 runs (10 atoms): 6 s (5×5×5 k-mesh) and 8 s (4×4×4 k-mesh) on 4 vCPUs (AMD EPYC).", "r²SCAN single point with band energies, 2 runs (10 atoms, 4×4×4 k-mesh): 4 s (bands at 2 k-points) and 8 s (bands at 20 k-points) on 4 vCPUs (AMD EPYC).", "r²SCAN+SOC single point with band energies (10 atoms, 4×4×4 k-mesh, with a search for the band edges over many further k-points): 6 s on 16 vCPUs (AMD EPYC).", "Together these used 3.3 vCPU-minutes."]}}